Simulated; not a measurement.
{"series": "Responses to fields and strains: ZrO2 with n Sc on cation sites and n Cl on anion sites, in a cell of 32 formula units, stress-free", "what_changes": "the number n", "about": "These values are gathered from the members' own records, and the series may have further members that aren't given here. A pair of members is compared in the methods that have both. The methods disagree on it if two put it in opposite orders, each by more than any stated margin, and it's otherwise too close to tell if one is within that margin. Signs are counted likewise. A percentage is null where the mean size is within the margin. Agreement between methods doesn't show that they're right.", "quantities": [{"quantity": "the polar phase's mean static permittivity", "methods_and_checks": ["DFT, for one domain at 0 K, from structures that the learned potential PET-MAD proposed. Each functional has its own relaxations. Against measurements, the static permittivity of stress-free cells in r²SCAN+rVV10 had errors of −31 to +145% (8 values) in HfO2 and its alloys and −11 to +27% (6 values) in ZrO2 and its alloys."], "members": [{"member": "n = 0 (Zr32O64)", "r²SCAN+rVV10": 25.0, "r²SCAN": 25.8, "PBEsol": 26.4, "LDA": 24.5, "HSE06": 24.8}, {"member": "n = 1 (Zr31ScO63Cl)", "r²SCAN+rVV10": 25.3, "r²SCAN": 26.3, "PBEsol": 26.6, "LDA": 24.7, "HSE06": 25.2}, {"member": "n = 2 (Zr30Sc2O62Cl2)", "r²SCAN+rVV10": 25.7, "r²SCAN": 26.8, "PBEsol": 27.0, "LDA": 24.9, "HSE06": 26.0}], "agreement": {"margin": 0.2, "all methods": {"on_each_member's_sign": {"agree": 3, "disagree": 0}, "on_each_pair's_order": {"agree": 1, "disagree": 0, "too_close_to_tell": 2}}, "r²SCAN against r²SCAN+rVV10": {"on_each_member's_sign": {"agree": 3, "disagree": 0}, "on_each_pair's_order": {"agree": 3, "disagree": 0}, "mean_difference": 0.967, "mean_absolute_difference_as_percent_of_the_mean_size": 3.8, "mean_absolute_difference_in_changes_between_members_as_percent_of_their_mean_size": 42.9}, "PBEsol against r²SCAN+rVV10": {"on_each_member's_sign": {"agree": 3, "disagree": 0}, "on_each_pair's_order": {"agree": 2, "disagree": 0, "too_close_to_tell": 1}, "mean_difference": 1.33, "mean_absolute_difference_as_percent_of_the_mean_size": 5.3, "mean_absolute_difference_in_changes_between_members_as_percent_of_their_mean_size": 14.3}, "LDA against r²SCAN+rVV10": {"on_each_member's_sign": {"agree": 3, "disagree": 0}, "on_each_pair's_order": {"agree": 1, "disagree": 0, "too_close_to_tell": 2}, "mean_difference": -0.633, "mean_absolute_difference_as_percent_of_the_mean_size": 2.5, "mean_absolute_difference_in_changes_between_members_as_percent_of_their_mean_size": 42.9}, "HSE06 against r²SCAN+rVV10": {"on_each_member's_sign": {"agree": 3, "disagree": 0}, "on_each_pair's_order": {"agree": 3, "disagree": 0}, "mean_difference": 0.0, "mean_absolute_difference_as_percent_of_the_mean_size": 0.8, "mean_absolute_difference_in_changes_between_members_as_percent_of_their_mean_size": 71.4}}}, {"quantity": "the polar phase's e33, in C/m²", "methods_and_checks": ["DFT, for one domain at 0 K, from structures that the learned potential PET-MAD proposed. Each functional has its own relaxations. Signs are for an axis along the polarisation, as counted from the fluorite structure. This quantity wasn't checked against measurements in HfO2 or ZrO2."], "members": [{"member": "n = 0 (Zr32O64)", "r²SCAN+rVV10": -1.66, "r²SCAN": -1.48, "PBEsol": -1.56, "LDA": -1.78, "HSE06": -1.41}, {"member": "n = 1 (Zr31ScO63Cl)", "r²SCAN+rVV10": -1.73, "r²SCAN": -1.6, "PBEsol": -1.64, "LDA": -1.84, "HSE06": -1.58}, {"member": "n = 2 (Zr30Sc2O62Cl2)", "r²SCAN+rVV10": -1.84, "r²SCAN": -1.78, "PBEsol": -1.74, "LDA": -1.89, "HSE06": -1.88}], "agreement": {"margin": 0.015, "all methods": {"on_each_member's_sign": {"agree": 3, "disagree": 0}, "on_each_pair's_order": {"agree": 3, "disagree": 0}}, "r²SCAN against r²SCAN+rVV10": {"on_each_member's_sign": {"agree": 3, "disagree": 0}, "on_each_pair's_order": {"agree": 3, "disagree": 0}, "mean_difference": 0.123, "mean_absolute_difference_as_percent_of_the_mean_size": 7.1, "mean_absolute_difference_in_changes_between_members_as_percent_of_their_mean_size": 66.7}, "PBEsol against r²SCAN+rVV10": {"on_each_member's_sign": {"agree": 3, "disagree": 0}, "on_each_pair's_order": {"agree": 3, "disagree": 0}, "mean_difference": 0.0967, "mean_absolute_difference_as_percent_of_the_mean_size": 5.5, "mean_absolute_difference_in_changes_between_members_as_percent_of_their_mean_size": 5.6}, "LDA against r²SCAN+rVV10": {"on_each_member's_sign": {"agree": 3, "disagree": 0}, "on_each_pair's_order": {"agree": 3, "disagree": 0}, "mean_difference": -0.0933, "mean_absolute_difference_as_percent_of_the_mean_size": 5.4, "mean_absolute_difference_in_changes_between_members_as_percent_of_their_mean_size": 38.9}, "HSE06 against r²SCAN+rVV10": {"on_each_member's_sign": {"agree": 3, "disagree": 0}, "on_each_pair's_order": {"agree": 3, "disagree": 0}, "mean_difference": 0.12, "mean_absolute_difference_as_percent_of_the_mean_size": 8.4, "mean_absolute_difference_in_changes_between_members_as_percent_of_their_mean_size": 161.1}}}, {"quantity": "the polar phase's d33 with its plane clamped, in pm/V", "methods_and_checks": ["DFT, for one domain at 0 K, from structures that the learned potential PET-MAD proposed. Each functional has its own relaxations. Signs are for an axis along the polarisation, as counted from the fluorite structure. This quantity wasn't checked against measurements in HfO2 or ZrO2."], "members": [{"member": "n = 0 (Zr32O64)", "r²SCAN+rVV10": -4.43, "r²SCAN": -3.9, "PBEsol": -4.29, "LDA": -4.76, "HSE06": -3.56}, {"member": "n = 1 (Zr31ScO63Cl)", "r²SCAN+rVV10": -4.83, "r²SCAN": -4.42, "PBEsol": -4.71, "LDA": -5.14, "HSE06": -4.19}, {"member": "n = 2 (Zr30Sc2O62Cl2)", "r²SCAN+rVV10": -5.35, "r²SCAN": -5.16, "PBEsol": -5.23, "LDA": -5.51, "HSE06": -5.27}], "agreement": {"margin": 0.05, "all methods": {"on_each_member's_sign": {"agree": 3, "disagree": 0}, "on_each_pair's_order": {"agree": 3, "disagree": 0}}, "r²SCAN against r²SCAN+rVV10": {"on_each_member's_sign": {"agree": 3, "disagree": 0}, "on_each_pair's_order": {"agree": 3, "disagree": 0}, "mean_difference": 0.377, "mean_absolute_difference_as_percent_of_the_mean_size": 7.7, "mean_absolute_difference_in_changes_between_members_as_percent_of_their_mean_size": 37.0}, "PBEsol against r²SCAN+rVV10": {"on_each_member's_sign": {"agree": 3, "disagree": 0}, "on_each_pair's_order": {"agree": 3, "disagree": 0}, "mean_difference": 0.127, "mean_absolute_difference_as_percent_of_the_mean_size": 2.6, "mean_absolute_difference_in_changes_between_members_as_percent_of_their_mean_size": 2.2}, "LDA against r²SCAN+rVV10": {"on_each_member's_sign": {"agree": 3, "disagree": 0}, "on_each_pair's_order": {"agree": 3, "disagree": 0}, "mean_difference": -0.267, "mean_absolute_difference_as_percent_of_the_mean_size": 5.5, "mean_absolute_difference_in_changes_between_members_as_percent_of_their_mean_size": 18.5}, "HSE06 against r²SCAN+rVV10": {"on_each_member's_sign": {"agree": 3, "disagree": 0}, "on_each_pair's_order": {"agree": 3, "disagree": 0}, "mean_difference": 0.53, "mean_absolute_difference_as_percent_of_the_mean_size": 10.9, "mean_absolute_difference_in_changes_between_members_as_percent_of_their_mean_size": 85.9}}}, {"quantity": "the tetragonal phase's mean static permittivity", "methods_and_checks": ["DFT, for one domain at 0 K, from structures that the learned potential PET-MAD proposed. Each functional has its own relaxations. Against measurements, the static permittivity of stress-free cells in r²SCAN+rVV10 had errors of −31 to +145% (8 values) in HfO2 and its alloys and −11 to +27% (6 values) in ZrO2 and its alloys."], "members": [{"member": "n = 0 (Zr32O64)", "r²SCAN+rVV10": 48.7, "r²SCAN": 56.8, "PBEsol": 51.5, "LDA": 40.2, "HSE06": 52.3}, {"member": "n = 1 (Zr31ScO63Cl)", "note": "In r²SCAN and HSE06 the tetragonal cell has distorted with the cell's own period, and only 45 to 58% of the Hf and Zr that could have eight bonds keep them. That can halve its permittivity. The other methods are in a less distorted form. The tetragonal phase's atoms moved further after its cell was relaxed, which leaves a stress of 1.5 GPa in r²SCAN.", "r²SCAN+rVV10": 62.6, "r²SCAN": 35.8, "PBEsol": 77.3, "LDA": 47.5, "HSE06": 27.8}, {"member": "n = 2 (Zr30Sc2O62Cl2)", "note": "In every method the tetragonal cell has distorted with the cell's own period, and only 30 to 70% of the Hf and Zr that could have eight bonds keep them. That can halve its permittivity. The tetragonal phase's ions don't respond linearly to fields of ±1 MV/cm in r²SCAN+rVV10, so its linear values may hold only for much smaller ones.", "r²SCAN+rVV10": 61.9, "r²SCAN": 41.6, "PBEsol": 58.2, "LDA": 44.3, "HSE06": 33.2}], "agreement": {"margin": 0.4, "all methods": {"on_each_member's_sign": {"agree": 3, "disagree": 0}, "on_each_pair's_order": {"agree": 0, "disagree": 3}}, "r²SCAN against r²SCAN+rVV10": {"on_each_member's_sign": {"agree": 3, "disagree": 0}, "on_each_pair's_order": {"agree": 0, "disagree": 3}, "mean_difference": -13.0, "mean_absolute_difference_as_percent_of_the_mean_size": 31.9, "mean_absolute_difference_in_changes_between_members_as_percent_of_their_mean_size": 251.1}, "PBEsol against r²SCAN+rVV10": {"on_each_member's_sign": {"agree": 3, "disagree": 0}, "on_each_pair's_order": {"agree": 3, "disagree": 0}, "mean_difference": 4.6, "mean_absolute_difference_as_percent_of_the_mean_size": 12.2, "mean_absolute_difference_in_changes_between_members_as_percent_of_their_mean_size": 132.4}, "LDA against r²SCAN+rVV10": {"on_each_member's_sign": {"agree": 3, "disagree": 0}, "on_each_pair's_order": {"agree": 3, "disagree": 0}, "mean_difference": -13.7, "mean_absolute_difference_as_percent_of_the_mean_size": 23.8, "mean_absolute_difference_in_changes_between_members_as_percent_of_their_mean_size": 65.5}, "HSE06 against r²SCAN+rVV10": {"on_each_member's_sign": {"agree": 3, "disagree": 0}, "on_each_pair's_order": {"agree": 0, "disagree": 3}, "mean_difference": -20.0, "mean_absolute_difference_as_percent_of_the_mean_size": 38.7, "mean_absolute_difference_in_changes_between_members_as_percent_of_their_mean_size": 276.3}}}, {"quantity": "the monoclinic phase's mean static permittivity", "methods_and_checks": ["DFT, for one domain at 0 K, from structures that the learned potential PET-MAD proposed. Each functional has its own relaxations. Against measurements, the static permittivity of stress-free cells in r²SCAN+rVV10 had errors of −31 to +145% (8 values) in HfO2 and its alloys and −11 to +27% (6 values) in ZrO2 and its alloys."], "members": [{"member": "n = 0 (Zr32O64)", "r²SCAN+rVV10": 19.8, "r²SCAN": 20.1, "PBEsol": 20.6, "LDA": 19.5, "HSE06": 19.2}, {"member": "n = 1 (Zr31ScO63Cl)", "r²SCAN+rVV10": 20.2, "r²SCAN": 20.6, "PBEsol": 21.1, "LDA": 19.9, "HSE06": 19.7}, {"member": "n = 2 (Zr30Sc2O62Cl2)", "r²SCAN+rVV10": 20.3, "r²SCAN": 20.8, "PBEsol": 21.3, "LDA": 19.9, "HSE06": 19.9}], "agreement": {"margin": 0.2, "all methods": {"on_each_member's_sign": {"agree": 3, "disagree": 0}, "on_each_pair's_order": {"agree": 2, "disagree": 0, "too_close_to_tell": 1}}, "r²SCAN against r²SCAN+rVV10": {"on_each_member's_sign": {"agree": 3, "disagree": 0}, "on_each_pair's_order": {"agree": 2, "disagree": 0, "too_close_to_tell": 1}, "mean_difference": 0.4, "mean_absolute_difference_as_percent_of_the_mean_size": 2.0, "mean_absolute_difference_in_changes_between_members_as_percent_of_their_mean_size": 40.0}, "PBEsol against r²SCAN+rVV10": {"on_each_member's_sign": {"agree": 3, "disagree": 0}, "on_each_pair's_order": {"agree": 2, "disagree": 0, "too_close_to_tell": 1}, "mean_difference": 0.9, "mean_absolute_difference_as_percent_of_the_mean_size": 4.5, "mean_absolute_difference_in_changes_between_members_as_percent_of_their_mean_size": 40.0}, "LDA against r²SCAN+rVV10": {"on_each_member's_sign": {"agree": 3, "disagree": 0}, "on_each_pair's_order": {"agree": 2, "disagree": 0, "too_close_to_tell": 1}, "mean_difference": -0.333, "mean_absolute_difference_as_percent_of_the_mean_size": 1.7, "mean_absolute_difference_in_changes_between_members_as_percent_of_their_mean_size": 20.0}, "HSE06 against r²SCAN+rVV10": {"on_each_member's_sign": {"agree": 3, "disagree": 0}, "on_each_pair's_order": {"agree": 2, "disagree": 0, "too_close_to_tell": 1}, "mean_difference": -0.5, "mean_absolute_difference_as_percent_of_the_mean_size": 2.5, "mean_absolute_difference_in_changes_between_members_as_percent_of_their_mean_size": 40.0}}}]}